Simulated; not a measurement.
{"formula": "As2Se3", "space_group": "C2/m", "property": "point defect", "of": {"defect": "N on Se's site", "site": ["Se", "4i", 0.1309, 0, 0.9661]}, "method": {"name": "r²SCAN+rVV10 supercell at one k-point, searched from several starting structures in PBEsol, corrected for its size, and set against HSE06's band edges", "program": "VASP 6.6.1, with our DFT code for the band edges and the permittivity, and pydefect 0.10.1 for the correction", "known_error": "Twenty-four acceptors' levels were 0.26 eV from measured ones on average, and mostly too deep; formation energies were 0.5 eV off for Schottky and Frenkel pairs, nearly all in halides, and a like calculation of neutral oxygen vacancies was 0.8 eV off."}, "notes": ["Only the nearest neighbours are listed, so longer bonds may be left out. An element's sites are numbered in the order in which the structure lists them.", "The remaining notes are on the crystal's structure and ground state.", "The measured crystal that matches it was made under high pressure, and may be only metastable at normal pressure.", "A real form can lie above another if it is made at high pressure or temperature. DFT can also misrank two forms, as r²SCAN puts rutile above anatase, and hcp Co above bcc."], "caution": "Some of these results are doubtful; see the notes after them.", "values": {"stable_charges": null, "transition_levels": null, "formation_energy_with_fermi_level_at_valence_band_top_eV": null, "formation_energy_with_fermi_level_in_mid_gap_eV": null}, "structure": {"cell": {"a": 13.679, "b": 3.734, "c": 9.503, "beta": 94.74}, "sites": [["As", "4i", 0.1154, 0, 0.4328], ["As", "4i", 0.2955, 0, 0.8623], ["Se", "4i", 0.1309, 0, 0.9661], ["Se", "4i", 0.2728, 0, 0.3346], ["Se", "4i", 0.4665, 0, 0.7111]], "relaxed_in": "r²SCAN+rVV10", "starting_structure": "a measured one from the Crystallography Open Database"}, "ground_state": {"method": "r²SCAN+rVV10", "program": "our DFT code", "energy_above_hull_meV_per_atom": 14, "magnetic_order": "none"}, "notes_on_the_results": {"notes": ["Charges from +3 to −1 were calculated, in a supercell of 50 atoms whose images lie 9.5 Å apart. There, at one mean-value k-point, away from Γ, VASP relaxed 53 defect structures with PBEsol, and then, with r²SCAN+rVV10, the best at each charge that the defect held. A relaxation stops, often at its first step in the second functional, once it is predicted to gain under 4 meV more in the first or 8 meV in the second, and that gain is counted. One that runs out of steps may have up to 50 meV left. The size correction (after Kumagai and Oba) uses a static permittivity of 13 to 99 by axis. Each of three sites of Se had its own search through the charges. The numbers here are for the site Se1, on which the defect costs least in PBEsol at a charge of −1.", "The band edges are HSE06's, by our DFT code, 1.1 eV apart. Aligned by the mean electrostatic potential, HSE06's valence-band top lies 0.13 eV below r²SCAN+rVV10's, and its conduction-band bottom 0.18 eV above r²SCAN+rVV10's, whose gap is 0.75 eV with the supercell's settings. Unless it is said below, a deep level stays put while those edges move, so its depth changes by that edge's shift.", "The defect's levels aren't settled, since at a charge of +3 the whole cell rearranged. Started from the same rearrangement, the perfect supercell gains nothing that matters in PBEsol, so the rearrangement is the defect's own, and reaches too far for this cell.", "The study goes on without counting those runs of the defect, so none of the numbers below is settled. That leaves no calculated state at a charge of +3, though one there may be stable. It may lie far lower, so any formation energy below may be far too high, and any charge beyond those that were calculated is a guess. As the Fermi level rises through the gap, the defect's charge goes from 0 to −1. (0/−1) is shallow: no deeper state of its hole was found, and a hydrogen-like model with a calculated band mass of 0.57 free-electron masses binds it by under 0.01 eV.", "At a charge of −1, it has 3 As at 1.89 to 1.96 Å, where Se had 3 As at 2.53 to 2.62 Å, and lies 0.8 Å off the site.", "Formation energy, not settled: 2.45 eV with the Fermi level in mid-gap (2.98 eV at the valence-band top and 1.92 eV at the conduction-band bottom), under the conditions of growth that favour the defect most, with chemical potentials, counted from the elements at 0 K, of −1.03 eV for N and −0.18 eV for Se, in equilibrium with N₂ gas at 1000 K and 1 bar and solid As₄Se₄ from the Materials Project.", "At a charge of +3 at least one starting structure didn't settle, or rearranged the whole cell, and is left out.", "The levels on the other sites are only for information, and are from r²SCAN+rVV10's energies, counted from HSE06's valence-band top. On Se3 it costs 0.11 eV more in mid-gap, and has (0/−1) shallow, under 0.01 eV from the valence-band top by a hydrogen-like model. On Se2 it costs 0.05 eV less in mid-gap, and has (0/−1) shallow, under 0.01 eV from the valence-band top by a hydrogen-like model.", "These further numbers aren't settled. A state at a charge of +3 isn't counted, since the whole cell rearranged. If it is counted, then by r²SCAN+rVV10's own states, at +3, +2, +1, 0 and −1, (+3/−1) lies 0.06 eV above the valence-band top.", "The remaining notes are on the crystal's structure and ground state.", "The crystal lies 14 meV per atom above another structure of this formula, a measured one (COD 9011471) in space group P2_1/c, whose strongest bonds, judged by their lengths, form layers.", "At its size, the gap in r²SCAN+rVV10 is typically 20 to 40% too narrow, by our tests, and can be under half the real one."]}, "run_times": {"this_property": ["Our DFT code, r²SCAN single point, 2 runs (10 atoms): 6 s (40 k-points) and 14 s (160 k-points) on 4 vCPUs (AMD EPYC).", "Our DFT code, r²SCAN single point with band energies, 2 runs (10 atoms, 108 k-points): 7 s (bands at 67 k-points) and 11 s (bands at 157 k-points) on 16 vCPUs (AMD EPYC).", "Our DFT code, r²SCAN single point with band energies, 5 runs (10 atoms): from 9 s (108 k-points, bands at 10 k-points) to 18 s (108 k-points, bands at 55 k-points) on 4 vCPUs (AMD EPYC), summing to 65 s.", "Our DFT code, HSE06 single point with band energies (10 atoms, 81 k-points, bands at 13 k-points): 4.7 min on 16 vCPUs (AMD EPYC).", "Our DFT code, r²SCAN DFPT Γ-point phonons, permittivity and Born charges with their ground state (10 atoms, 108 k-points, 450-point k-mesh for the density and further k-points of its own for the field's response): 3.0 min on 16 vCPUs (AMD EPYC).", "pydefect, finite-size charge corrections, 52 runs: 2 to 3 s each on 4 vCPUs, summing to 2.5 min.", "Its runs, timed or not, include those on the perfect crystal, and any on an element, but not those behind its hull of competing phases."]}}